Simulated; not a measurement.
{"formula": "Zn2Sn2AsP3", "space_group": "C2", "property": "surface energy and band edges", "of": {"face": "(1 0 0)", "terminations": ["half a plane of AsP, with ZnSn at 1.46 Å beneath it as cut", "half a plane of AsP, with ZnSn at 1.46 Å beneath it as cut"]}, "method": {"name": "r²SCAN on a slab, with HSE06 for the band edges that are marked so", "program": "dft", "known_error": "In our tests on ten faces, ionisation energies were on average 0.4 eV off in HSE06 and 0.8 in r²SCAN, and up to 1.1 and 1.7 too low (MgO), and seven faces' affinities 0.3 and 0.4 eV off on average, and up to 0.9 and 1.2; the surface energy is untested."}, "notes": ["The band edges are the crystal's own, and leave out the face's states in the gap, which either side may hold.", "The cut leaves half of one plane on each side, and a face that ends in a whole plane can have very different values.", "The cut breaks 3.1 Sn–As (2.60 Å), 3.1 Sn–P (2.52 Å), 3.1 Zn–As (2.47 Å) and 3.1 Zn–P (2.37 Å) bonds per nm², for the two new faces together.", "The slab's two sides end in the same planes, but their atoms may lie differently, so its energy and stress are their means, and any pair of numbers has one for each.", "The slab is bare and stoichiometric. A learned potential (PET-OMat) chose its cut and starting positions, from which r²SCAN relaxed it, with its middle held. A reconstruction may have been missed.", "The values leave out spin–orbit coupling."], "structure": {"cell": {"a": 12.781, "b": 5.695, "c": 5.71, "beta": 116.55}, "sites": [["Zn", "4c", 0.1293, 0, 0.8695], ["Sn", "4c", 0.1256, 0.512, 0.379], ["As", "2a", 0, 0.229, 0], ["P", "2b", 0, 0.7797, 0.5], ["P", "4c", 0.2501, 0.2582, 0.7693]], "relaxed_in": "r²SCAN", "starting_structure": "a calculated one from the Open Quantum Materials Database", "slab": {"atoms": 64, "thickness_A": 22.9, "surface_cell": {"a": 5.71, "b": 11.39, "gamma": 90.0}}}, "values": {"mean_surface_energy_J_per_m2": 0.8, "ionisation_energy_eV": [5.25, 5.25], "electron_affinity_eV": [4.26, 4.26], "ionisation_energy_hse06_eV": [5.47, 5.47], "electron_affinity_hse06_eV": [4.08, 4.08], "empty_surface_states_below_conduction_bottom_eV": 0.29, "mean_tensile_surface_stress_averaged_over_directions_N_per_m": 1.1, "outer_atoms_move_out_from_slab_middle_A": [{"P": -0.01, "As": 0.08}, {"P": -0.01, "As": 0.08}]}, "ground_state": {"method": "r²SCAN", "program": "dft", "energy_above_hull_meV_per_atom": 3, "magnetic_order": "none"}, "notes_on_the_results": {"notes": ["Relaxing forms new As–P bonds of 2.38 Å.", "Another cut of this face gives 0.86 J/m².", "The remaining notes are on the crystal's structure and ground state.", "At its size, the gap in r²SCAN is typically 20 to 40% too narrow, by our tests, and can be under half the real one."]}, "run_times": {"this_property": ["The learned potential PET-OMat, first guess at the structure, which DFT may not use (8 atoms): 9 s on 4 vCPUs (Intel Xeon).", "The learned potential PET-OMat, screening and relaxations of candidate slabs, 4 runs (at most 128 atoms): from 48 s (1 face) to 3.5 min (15 faces) on 16 vCPUs (Intel Xeon), summing to 6.0 min.", "r²SCAN single point, 32 runs: from 14 s (16 atoms, 105 k-points) to 6.4 min (64 atoms, 48 k-points, cell with vacuum) on 16 vCPUs (AMD EPYC), summing to 49 min.", "r²SCAN single point, 3 runs: from 13 s (8 atoms, 175 k-points) to 54 s (16 atoms, 90 k-points) on 4 vCPUs (AMD EPYC), summing to 87 s.", "r²SCAN relaxation in a fixed cell, 12 runs (cell with vacuum): from 53 s (48 atoms, 8 k-points, 5 steps) to 5.2 min (64 atoms, 24 k-points, 7 steps) on 16 vCPUs (AMD EPYC), summing to 27 min.", "HSE06 single point with band energies (8 atoms, 75 k-points, bands at 3 k-points): 26 s on 16 vCPUs (Intel Xeon).", "r²SCAN single point with band energies, 2 runs (8 atoms, bands at 1 k-point): 11 s (75 k-points) and 14 s (5×5×5 k-mesh) on 4 vCPUs (AMD EPYC).", "r²SCAN single point with band energies, 3 runs (64 atoms, 15 k-points, cell with vacuum): from 1.9 min (bands at 18 k-points) to 2.8 min (bands at 22 k-points) on 16 vCPUs (AMD EPYC), summing to 6.9 min.", "HSE06 single point, 5 runs (48 atoms, 6 k-points, cell with vacuum): 39 min to 2.4 h each on 16 vCPUs (AMD EPYC), summing to 7.0 h.", "Together these used 136 vCPU-hours.", "These runs were for 7 cuts of its faces together."]}}